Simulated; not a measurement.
{"material": "amorphous Si₈₂La₁₂Al₆ oxynitride with 48% N", "nominal_atomic_percent": {"Al": 2.36, "La": 4.72, "N": 29.1, "O": 31.53, "Si": 32.28}, "how_its_cells_were_made": "The learned potential PET-MAD-S 1.6 cooled 6 melts of about 100 atoms (starting temperature 3700 to 4000 K) at 82 to 88 K/ps, with its pressure corrected to DFT's, to 45% of their starting temperature, and then to 300 K in a few ps. VASP, in r²SCAN+rVV10 without spin, then relaxed each glass's atoms and volume at 0 K. Springs kept the hot anions from pairing. So fast a quench leaves more disorder than a real glass has, and the composition may really crystallise or unmix.", "cell": "Number 3 of 6. One cell's values scatter about the glass's.", "atoms_in_the_cell": {"Al": 2, "La": 5, "N": 29, "O": 31, "Si": 32}, "structure": {"method": "A learned potential's quench, last relaxed in r²SCAN+rVV10 by our DFT code.", "cubic_cell_side_angstrom": 10.79, "positions_angstrom": {"Al": [[7.31, 8.65, 2.33], [9.32, 10.27, 7.41]], "La": [[6.15, 9.91, 6.63], [10.36, 3.41, 10.11], [2.28, 1.64, 3.32], [7.39, 5.82, 8.0], [2.17, 9.47, 6.07]], "N": [[9.07, 0.81, 1.17], [2.36, 10.69, 9.59], [1.83, 4.03, 2.91], [8.25, 10.32, 8.91], [10.52, 9.69, 10.42], [9.88, 5.26, 3.25], [7.28, 2.43, 2.37], [6.59, 1.6, 5.16], [1.3, 0.41, 1.51], [9.9, 5.24, 8.55], [10.1, 7.53, 4.47], [10.35, 3.03, 1.79], [4.34, 1.9, 9.28], [8.31, 7.07, 2.07], [2.52, 5.31, 7.38], [6.49, 0.9, 10.66], [0.32, 10.77, 7.64], [9.0, 1.46, 3.77], [0.7, 1.53, 5.28], [4.98, 3.19, 0.82], [8.88, 0.87, 6.34], [6.69, 1.61, 7.85], [1.88, 6.4, 4.49], [7.8, 9.32, 0.66], [5.8, 7.49, 2.5], [0.55, 7.31, 1.98], [4.79, 3.13, 6.64], [1.27, 6.77, 9.92], [5.82, 4.2, 9.04]], "O": [[5.01, 5.82, 6.71], [3.1, 6.75, 1.22], [10.73, 2.92, 7.59], [9.16, 7.66, 9.48], [3.74, 7.23, 8.68], [2.47, 8.97, 0.7], [3.88, 1.01, 4.92], [1.12, 7.51, 6.82], [9.93, 5.75, 0.35], [0.39, 4.8, 5.97], [7.55, 6.18, 4.41], [0.22, 1.24, 10.07], [4.15, 5.48, 2.97], [1.71, 9.0, 3.92], [2.28, 1.71, 7.56], [7.81, 9.09, 4.07], [3.27, 4.84, 9.9], [4.95, 2.9, 3.57], [4.27, 8.34, 6.2], [6.59, 4.83, 2.42], [6.78, 10.76, 2.58], [3.93, 0.59, 0.92], [6.18, 7.81, 7.83], [4.12, 10.61, 7.51], [5.28, 5.84, 0.42], [8.7, 8.87, 6.51], [3.29, 4.31, 5.08], [8.51, 2.37, 9.58], [10.25, 10.06, 4.78], [9.04, 5.68, 6.2], [8.39, 3.51, 6.74]], "Si": [[0.68, 10.64, 9.27], [3.3, 0.81, 8.48], [2.53, 10.56, 0.53], [7.56, 1.11, 9.29], [4.7, 7.32, 7.36], [4.83, 4.5, 10.4], [7.3, 1.24, 3.63], [2.78, 5.15, 3.77], [10.62, 0.32, 0.69], [1.43, 6.07, 6.18], [9.82, 6.45, 1.87], [7.72, 2.03, 6.52], [9.96, 0.86, 5.0], [4.94, 1.62, 0.07], [4.95, 2.21, 5.12], [0.91, 7.63, 3.69], [9.95, 4.39, 7.01], [0.77, 1.63, 6.98], [8.86, 9.19, 10.12], [1.77, 7.5, 0.73], [3.88, 4.6, 6.56], [5.89, 3.4, 2.28], [9.0, 2.16, 2.21], [4.6, 6.53, 1.77], [5.42, 2.77, 8.22], [2.63, 6.04, 8.98], [9.18, 6.09, 4.62], [7.02, 6.31, 2.85], [7.48, 0.13, 1.03], [9.16, 8.86, 4.93], [0.21, 4.12, 2.82], [10.34, 6.46, 9.64]]}}, "density": {"method": "The volume that VASP's r²SCAN+rVV10 gave after the learned potential's quench.", "known_error": "It was 4% from the measured density (root mean square) in 45 oxide glasses and dense films.", "g_per_cm3": 3.37}, "thermal_conductivity": {"method": "Calculated by the harmonic theory of Allen and Feldman, in r²SCAN+rVV10 without spin, by our plane-wave PAW DFT code. That relaxed the cell's atoms again at its volume, to 0.003 eV/Å, and found its force constants by perturbation theory, at 500 eV and Γ. They were interpolated to 4×4×4 wavevectors, with the long-ranged forces of the Born charges. A mode's diffusivity sums its couplings to the others by the heat flux, and we gave that sum's delta function a Gaussian's standard deviation of 1.6 meV, which is four spacings of the lower half of the modes. The modes have Bose–Einstein statistics, and the structure is frozen at every temperature. Anharmonicity, the long free paths of sound waves, any electrons' heat and a film's interfaces are left out.", "known_error": "It usually reads low, and it failed its check on films. For about 55 bulk oxide glasses at room temperature, it gave a median 0.8 of the measured value, and 0.65 to 1.1 for eight in ten. About a quarter of those were measured as diffusivities, which we multiplied by our own heat capacities. For 19 oxide and nitride films the median was 0.8 too, but that range was 0.5 to 1.6, and it predicted the changes between one laboratory's films no better than assuming none. In–Zn and In–Ga–Zn oxides read 0.45 to 0.75, and no oxide of Hf or Zr could be checked. Other temperatures are nearly unchecked, and the cold values can be much lower still, as Si₃N₄'s was at 100 K.", "at_300_k_w_per_m_k": 0.926, "along_x_y_and_z_at_300_k_w_per_m_k": [0.924, 0.841, 1.01], "by_temperature_w_per_m_k": {"100 K": 0.352, "150 K": 0.557, "200 K": 0.715, "250 K": 0.835, "300 K": 0.926, "400 K": 1.05, "500 K": 1.13, "600 K": 1.17}}, "dielectric_response": {"method": "Perturbation theory in r²SCAN+rVV10 by our DFT code, on a shifted 2×2×2 mesh, with the ions' part from the harmonic modes at Γ. One soft mode can dominate that part in a cell.", "known_error": "These weren't themselves checked against measurements. In 356 oxide cells both constants were a median 2% above those of a method in VASP, whose static constant erred by about 25% against measured oxides. That one was 1.6 to 1.8 times too high for five of nine films with much La or Zr, and only 0.4 to 0.6 of the four highest measured constants, those of Nb₂O₅, SrTa₂O₆, LaLuO₃ and a bismuth borate.", "electronic_dielectric_constant": 3.38, "static_dielectric_constant": 8.94, "mean_born_charges_e": {"Al": 2.73, "La": 4.07, "N": -2.31, "O": -2.0, "Si": 3.23}}, "run_times": ["r²SCAN+rVV10 relaxation, perturbation theory with a field and Allen–Feldman sums in our DFT code (99 atoms): 363 s on 16 vCPUs (AMD EPYC)."]}